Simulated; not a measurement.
{"property": "XPS core-level shifts at a defect", "host": "wurtzite ZnO", "formula": "ZnO", "space_group": "P6_3mc", "defect": "N on a site of O next to S on a site of O", "symbol": "N_O–S_O(-1)", "charge": -1, "series": ["Core-level shifts of N in wurtzite ZnO", "Core-level shifts of S in wurtzite ZnO", "Core-level shifts of the host's atoms around a guest on a site of O next to S on a site of O in wurtzite ZnO"], "method": "Every value is calculated by DFT, and not measured, in the plane-wave PAW program VASP 6.6.1. The cell has 140 sites, on a lattice from r²SCAN in our DFT code, with one mean-value k-point, a cutoff of 410 eV, a finer grid for the density than usual and the PAW files N, O, S_GW and Zn. The start is the lowest state of this charge in an earlier search of many sites, shapes and spins, in r²SCAN and HSE06. Its relaxation is in the meta-GGA r²SCAN, as a closed shell. That state's bonds, charges and core levels are used to choose at most three atoms, within 5.5 Å of the defect. On that structure, r²SCAN, the screened hybrid HSE06 and the GGA PBEsol give each one's binding energy as the difference of two total energies (ΔSCF), without and with a whole core hole. Its electron leaves the cell, the valence electrons relax, and the atoms and the other core electrons are held. The hole has no spin, and there is no spin–orbit coupling. Such an energy holds a constant of the PAW file, so only its shift is given, from a reference in the same supercell. Our own code aligns each cell with the perfect one by its far atoms' core levels, and takes out the potential of a charged defect's images, as Kumagai and Oba's point charges (Phys. Rev. B 89, 195205) in the crystal's calculated static permittivity. Bader charges are from critic2, with the smooth valence density summed in the whole density's basins, so they can differ from all-electron ones. The warm-ups start from neutral atoms' density, which in a charged cell draws a harmless warning from VASP's mixer (BRMIX).", "definitions": "A positive shift is to a higher binding energy. It's that between two peaks of one sample, with one Fermi level, in the limit of few defects. A defect that moves the Fermi level also moves all the peaks together, which isn't counted. A charged defect's own potential is counted, with no screening by free carriers or by a nearby defect of the other sign. The initial-state part is from the Kohn–Sham core level in the ground state, and the screening part is the rest, which is negative where the electrons screen the hole better than at the reference. The final state is the one that an SCF with a closed shell reached, and there are no satellites, widths or intensities. Few atoms lie beside a dilute defect, so a shift doesn't show that its peak could be seen. A small v is a vacancy.", "lab_check": "This method missed its lab check, whose mark was a mean miss of 25%. On 36 shifts of a host's atom with one or two known bonds changed, r²SCAN's mean miss was 0.63 eV, or 56% of the measured shifts' mean size (59% in HSE06 and 52% in PBEsol). Of the 34 that were measured at 0.3 eV or more, it gave 33 the right sign and 1 almost no shift, but it gave the smaller shift of Si–H in silicon the wrong sign. All are lines of O, C, Si, Ge or As, so no metal's line was checked, and none was measured at a lone defect in a bulk crystal. They are of the same bond at a surface, at an interface or in a film, where its strain, screening and charge differ. Our shift was too large in 13 of the 14 where our defect was charged (mostly O–H), and too small in 15 of the 22 where it was neutral. On 6 shifts between two forms of a guest, mostly in heavily doped or implanted samples, r²SCAN's mean miss was 2.55 eV (89%), with every sign right. Most of that miss is from two shifts in SiO₂ between forms of opposite charge, which it made about 2.5 times too large.", "known_error": "In our tests in r²SCAN, a cell about twice as large moved 35 shifts at 16 charged defects by a mean 0.02 eV (1.5% of their mean size) and at most 0.08, and 12 shifts at 6 neutral ones by a mean 0.04 eV (6%) and at most 0.15, at a deep defect in silicon. A cutoff of 600 eV with harder PAW files for the light elements moved 20 shifts by a mean 0.01 eV (0.7%). Like atoms' core levels in the perfect cells differ by up to 0.04 eV, and mostly by under 0.01, so a shift of under 0.1 eV means little. Searching 61 defects again, with three times the random moves, found a lower state at 7 of their 183 stable charges (4%).", "notes": ["In our tests on a few gas molecules, the frozen core of this PAW file for S made S 2p shifts about 6% larger than all-electron ΔSCF's in PySCF."], "lines": [{"line": "N 1s", "atom": "N1", "which": "the defect's own N", "neighbours_in_r²SCAN": "4 Zn at 1.90 to 1.91 Å", "Bader_charge_in_r²SCAN_e": -1.48, "against": "the line of N_O(-1) in the same crystal", "shift_eV": {"r²SCAN": 0.0, "HSE06": 0.01, "PBEsol": 0.0}, "agreement_between_methods": "The three methods agree that it's within 0.1 eV of zero. They span 0.01 eV.", "parts_in_r²SCAN_eV": {"initial_state": 0.0, "screening": 0.0}, "alignment_and_images_included_in_r²SCAN_eV": 0.1, "reference_sites_in_r²SCAN": [{"neighbours": "4 Zn at 1.91 Å", "Bader_charge_e": -1.48}]}, {"line": "S 2p", "atom": "S2", "which": "the defect's own S", "neighbours_in_r²SCAN": "4 Zn at 2.22 to 2.27 Å", "Bader_charge_in_r²SCAN_e": -0.99, "against": "the line of S_O(0) in the same crystal", "shift_eV": {"r²SCAN": -0.48, "HSE06": -0.5, "PBEsol": -0.45}, "agreement_between_methods": "The three methods agree on the sign. They span 0.05 eV, or 10% of their mean size.", "parts_in_r²SCAN_eV": {"initial_state": -0.45, "screening": -0.03}, "alignment_and_images_included_in_r²SCAN_eV": -0.35, "reference_sites_in_r²SCAN": [{"neighbours": "4 Zn at 2.24 to 2.25 Å", "Bader_charge_e": -0.98}]}, {"line": "Zn 2p", "atom": "Zn4", "which": "the Zn whose bonds the defect changes most, or one of several such, which is on or near a site of its own, 1.9 Å from the nearest part of the defect", "neighbours_in_r²SCAN": "1 N at 1.90 Å, 2 O at 2.00 to 2.01 Å and 1 S at 2.27 Å", "Bader_charge_in_r²SCAN_e": 1.11, "against": "the line of Zn in the perfect crystal", "shift_eV": {"r²SCAN": -0.85, "HSE06": -0.95, "PBEsol": -0.75}, "agreement_between_methods": "The three methods agree on the sign. They span 0.20 eV, or 24% of their mean size.", "parts_in_r²SCAN_eV": {"initial_state": -0.23, "screening": -0.62}, "alignment_and_images_included_in_r²SCAN_eV": -0.27, "reference_sites_in_r²SCAN": [{"neighbours": "4 O at 1.97 to 1.98 Å", "Bader_charge_e": 1.27}]}], "structure_in_r²SCAN": {"shape": "One N lies on a 4-fold site of O, with 4 Zn at 1.90 to 1.91 Å. One S lies on a 4-fold site of O, with 4 Zn at 2.22 to 2.27 Å. Those two atoms are 3.38 Å apart.", "largest_force_eV_per_Å": 0.02, "triplet_above_the_closed_shell_at_this_structure_and_k_point_eV": 1.66, "nearest_and_most_shifted_atoms": {"columns": "atom, x, y and z (Å from the defect's middle), Bader charge (e), and initial-state shift (eV; N 1s, O 1s, S 2p and Zn 2p) from its own site in the perfect crystal, or for one of the defect's own atoms from its reference", "rows": ["N1 -0.833 1.469 0.007 -1.48 +0.00", "S2 0.833 -1.469 -0.007 -0.99 -0.45", "Zn3 -2.396 2.360 0.621 +1.19 -0.65", "Zn4 -0.983 -0.298 0.694 +1.11 -0.23", "Zn5 0.782 2.287 0.612 +1.20 -0.61", "Zn6 -0.791 1.382 -1.903 +1.20 -0.61", "Zn7 0.841 -3.566 0.732 +1.18 +0.19", "Zn8 2.631 -0.345 0.700 +1.18 +0.12", "Zn9 0.824 -1.398 -2.249 +1.19 +0.10", "Zn10 0.840 -1.422 3.166 +1.28 -0.30", "Zn11 -0.791 1.428 3.197 +1.27 -0.40", "O12 -2.410 2.331 -2.652 -1.27 -0.49", "O13 -2.437 2.363 2.641 -1.28 -0.48", "O14 -2.446 4.262 0.008 -1.28 -0.46", "O15 0.866 4.217 0.014 -1.28 -0.47", "O16 -4.066 1.419 -0.006 -1.28 -0.46", "O17 0.841 2.315 -2.648 -1.28 -0.48", "O18 -0.816 -0.475 2.690 -1.28 -0.53", "O19 -0.814 -0.450 -2.737 -1.27 -0.49"]}, "references": {"N_O(-1)": "One N lies on a 4-fold site of O, with 4 Zn at 1.91 Å.", "S_O(0)": "One S lies on a 4-fold site of O, with 4 Zn at 2.24 to 2.25 Å."}, "primitive_cell_Å": ["3.2354 0.0000 0.0000", "-1.6177 2.8020 0.0000", "0.0000 0.0000 5.2115"], "supercell_matrix": [[2, 4, -1], [1, -3, -1], [-4, -3, -1]], "nearest_image_Å": 12.4}, "run_times": ["r²SCAN relaxation in VASP, with core levels and a triplet's single point, 3 runs (140 atoms): 582 to 1,370 s each on 16 vCPUs (AMD EPYC).", "r²SCAN relaxation of the perfect cell in VASP, with core levels (140 atoms): 606 s on 16 vCPUs (AMD EPYC).", "r²SCAN single point in VASP, and its Bader charges in critic2, 4 runs (140 atoms): 345 to 575 s each on 16 vCPUs (AMD EPYC).", "r²SCAN single points without a core hole and with each, in VASP, from a semilocal warm-up, 5 runs (140 atoms): 648 to 1,714 s each on 16 vCPUs (AMD EPYC, Intel Xeon).", "HSE06 single point without a core hole, in VASP, from a semilocal warm-up, 4 runs (140 atoms): 999 to 1,536 s each on 16 vCPUs (AMD EPYC, Intel Xeon).", "HSE06 single point with a core hole, in VASP, from a semilocal warm-up, 7 runs (140 atoms): 1,057 to 1,996 s each on 16 vCPUs (AMD EPYC, Intel Xeon).", "PBEsol single points without a core hole and with each, in VASP, from a semilocal warm-up, 5 runs (140 atoms): 468 to 915 s each on 16 vCPUs (AMD EPYC).", "PBEsol single point without a core hole, in VASP, from a semilocal warm-up (140 atoms): 241 s on 16 vCPUs (AMD EPYC)."]}